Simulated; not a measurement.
{"formula": "K2Sb4O11", "space_group": "C2/m", "property": "Bader charges", "method": {"name": "r²SCAN, with Bader's analysis of the density", "program": "our DFT code", "known_error": "In our tests on over 100 crystals, our DFT code's and VASP's mean charges of an element differed by 0.01 e in the median, and by about 0.3 e at most, in perchlorates, where our DFT code's match a calculation with all the electrons."}, "notes": ["Sites are numbered by element in the order of the structure's list, and are given only where an element's atoms differ by 0.05 e or more.", "A Bader charge is not an oxidation state: in a salt it's usually smaller, and in an alloy it also counts how the atoms share the space.", "Our own script averages the atoms' charges, and gives any maximum of the density on a bond between two like atoms of a non-metal or metalloid to those atoms.", "The values leave out spin–orbit coupling.", "The remaining notes are on the crystal's structure and ground state.", "The gap in r²SCAN is typically 20 to 30% too narrow, by our tests."], "structure": {"cell": {"a": 19.522, "b": 7.572, "c": 7.194, "beta": 94.77}, "sites": [["K", "4i", 0.0132, 0, 0.2623], ["K", "4i", 0.2424, 0, 0.0042], ["Sb", "4i", 0.4244, 0, 0.3842], ["Sb", "4i", 0.4282, 0, 0.9033], ["Sb", "8j", 0.1746, 0.2424, 0.4343], ["O", "4g", 0, 0.3282, 0], ["O", "4i", 0.1615, 0, 0.3534], ["O", "4i", 0.3331, 0, 0.4922], ["O", "4i", 0.3821, 0, 0.1346], ["O", "4i", 0.4765, 0, 0.6557], ["O", "8j", 0.0877, 0.2446, 0.5671], ["O", "8j", 0.1297, 0.3037, 0.1878], ["O", "8j", 0.2355, 0.2116, 0.6674]], "relaxed_in": "r²SCAN", "starting_structure": "a calculated one from the Materials Project"}, "values": {"mean_charges_e": {"K": 0.91, "Sb": 3.08, "O": -1.28}, "charges_of_unlike_sites_e": {"O1": -1.29, "O2": -1.3, "O3": -1.32, "O4": -1.28, "O5": -1.3, "O6": -1.26, "O7": -1.29, "O8": -1.27}, "mean_basin_volumes_Å3": {"K": 22.1, "Sb": 9.1, "O": 15.7}}, "ground_state": {"method": "r²SCAN", "program": "our DFT code", "energy_above_hull_meV_per_atom": 0, "magnetic_order": "none"}, "notes_on_the_results": {"notes": ["The basins leave out 4% of the cell, where the density is under 0.001 electrons per bohr³."]}, "run_times": {"this_property": ["Our DFT code, r²SCAN single point with Bader charges (34 atoms, 80 k-points): 27 s on 16 vCPUs (AMD EPYC)."]}}